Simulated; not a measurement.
{"formula": "TiSi2O6", "space_group": "Pbca", "property": "orbital make-up of the electronic states", "method": {"name": "r²SCAN, with Löwdin's projections of the states", "program": "our DFT code", "known_error": "In our tests on 61 crystals, our DFT code and VASP agreed within 0.05 eV on a centre and 1 point on a share nine times in ten, but another choice of orbitals often changes a share by 10 to 60% of itself, and typically moves a centre by 0.1 eV, or by 0.3 for an early metal's d and 0.7 for a metal's p."}, "notes": ["Our DFT code projects the states on free atoms' orbitals, made orthogonal by Löwdin's method, and our own script averages over energy, so counts and shares are approximate.", "A shell's centre is the mean energy of the middle 80% of its filled states, over all its element's atoms, and its marks are the means around their 10% and 90% points. Its count includes its share of the bonds, so a formally empty shell has one too.", "What a shell has below the lowest energy that is counted, as in the 2s bands of N, O and F, is left out, so its count can be short.", "Energies are from the valence-band top, and states are counted down to −12 eV. A shell may have gaps between its marks, so its centre is a mean and needn't be a level. Weight in a distant band can pull a mark far out, and the centre too.", "The shares of the highest filled and the lowest empty state are means over any states that are degenerate with them. Those within 0.3 eV can differ, since a flatter band nearby can outweigh that state.", "The rest of the states lies in shells that aren't named, such as most elements' outer s, or in no orbital, as between the atoms. Most metals' empty p shells aren't projected on, so their neighbours' counts and shares take in part of that weight.", "The remaining notes are on the crystal's structure and ground state.", "In a wide-gap oxide of Ti, V, Nb, Ta, Mo or W, the gap in r²SCAN is typically 0 to 15% below the measured edge of absorption, by our tests."], "values": {"filled_shells": {"Ti 3d": {"electrons_per_atom": 1.9, "centre_eV": -3.15, "lower_mark_eV": -5.2, "upper_mark_eV": -1.0}, "Si 3p": {"electrons_per_atom": 0.9, "centre_eV": -4.3, "lower_mark_eV": -6.1, "upper_mark_eV": -1.8}, "O 2p": {"electrons_per_atom": 5.1, "centre_eV": -2.5, "lower_mark_eV": -5.7, "upper_mark_eV": -0.5}}, "shares_within_0.3_eV_of_the_valence_band_top_percent": {"O 2p": 97, "Ti 3d": 2, "the rest": 1}, "shares_within_0.3_eV_of_the_conduction_band_bottom_percent": {"Ti 3d": 83, "O 2p": 13, "Si 3p": 2, "the rest": 3}, "shares_of_the_highest_filled_state_percent": {"O 2p": 98, "Ti 3d": 1, "the rest": 1}, "shares_of_the_lowest_empty_state_percent": {"Ti 3d": 85, "O 2p": 10, "Si 3p": 2, "the rest": 3}}, "structure": {"cell": {"a": 5.283, "b": 18.02, "c": 8.744}, "sites": [["Ti", "8c", 0.1063, 0.126, 0.1407], ["Si", "8c", 0.0595, 0.7251, 0.6655], ["Si", "8c", 0.2096, 0.0239, 0.8336], ["O", "8c", 0.0218, 0.6944, 0.4927], ["O", "8c", 0.0763, 0.6837, 0.1779], ["O", "8c", 0.0437, 0.5544, 0.747], ["O", "8c", 0.177, 0.1955, 0.7351], ["O", "8c", 0.2045, 0.5671, 0.3184], ["O", "8c", 0.2167, 0.0552, 0.0075]], "relaxed_in": "r²SCAN", "starting_structure": "a calculated one from the Materials Project"}, "ground_state": {"method": "r²SCAN", "program": "our DFT code", "energy_above_hull_meV_per_atom": 28, "magnetic_order": "none"}, "run_times": {"this_property": ["Our DFT code, r²SCAN single point with density of states (72 atoms, 45 k-points, 231-point k-mesh for the density of states): 4.3 min on 16 vCPUs (Intel Xeon)."]}}